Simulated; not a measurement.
{"property": "XPS core-level shifts at a defect", "host": "wurtzite AlN", "formula": "AlN", "space_group": "P6_3mc", "defect": "Sc on a site of Al next to Si on a site of Al", "symbol": "Sc_Al–Si_Al(+1)", "charge": 1, "series": ["Core-level shifts of Sc in wurtzite AlN", "Core-level shifts of Si in wurtzite AlN", "Core-level shifts of the host's atoms around a guest on a site of Al next to Si on a site of Al in wurtzite AlN"], "method": "Every value is calculated by DFT, and not measured, in the plane-wave PAW program VASP 6.6.1. The cell has 160 sites, on a lattice from r²SCAN in our DFT code, with one mean-value k-point, a cutoff of 410 eV and the PAW files Al_GW, N, Sc_sv and Si_GW. The start is the lowest state of this charge in an earlier search of many sites, shapes and spins, in r²SCAN and HSE06. Its relaxation is in the meta-GGA r²SCAN, as a closed shell. That state's bonds, charges and core levels are used to choose at most three atoms, within 5.5 Å of the defect. On that structure, r²SCAN, the screened hybrid HSE06 and the GGA PBEsol give each one's binding energy as the difference of two total energies (ΔSCF), without and with a whole core hole. Its electron leaves the cell, the valence electrons relax, and the atoms and the other core electrons are held. The hole has no spin, and there is no spin–orbit coupling. Such an energy holds a constant of the PAW file, so only its shift is given, from a reference in the same supercell. Our own code aligns each cell with the perfect one by its far atoms' core levels, and takes out the potential of a charged defect's images, as Kumagai and Oba's point charges (Phys. Rev. B 89, 195205) in the crystal's calculated static permittivity. Bader charges are from critic2, with the smooth valence density summed in the whole density's basins, so they can differ from all-electron ones. The warm-ups start from neutral atoms' density, which in a charged cell draws a harmless warning from VASP's mixer (BRMIX).", "definitions": "A positive shift is to a higher binding energy. It's that between two peaks of one sample, with one Fermi level, in the limit of few defects. A defect that moves the Fermi level also moves all the peaks together, which isn't counted. A charged defect's own potential is counted, with no screening by free carriers or by a nearby defect of the other sign. The initial-state part is from the Kohn–Sham core level in the ground state, and the screening part is the rest, which is negative where the electrons screen the hole better than at the reference. The final state is the one that an SCF with a closed shell reached, and there are no satellites, widths or intensities. Few atoms lie beside a dilute defect, so a shift doesn't show that its peak could be seen. A small v is a vacancy.", "lab_check": "This method missed its lab check, whose mark was a mean miss of 25%. On 36 shifts of a host's atom with one or two known bonds changed, r²SCAN's mean miss was 0.63 eV, or 56% of the measured shifts' mean size (59% in HSE06 and 52% in PBEsol). Of the 34 that were measured at 0.3 eV or more, it gave 33 the right sign and 1 almost no shift, but it gave the smaller shift of Si–H in silicon the wrong sign. All are lines of O, C, Si, Ge or As, so no metal's line was checked, and none was measured at a lone defect in a bulk crystal. They are of the same bond at a surface, at an interface or in a film, where its strain, screening and charge differ. Our shift was too large in 13 of the 14 where our defect was charged (mostly O–H), and too small in 15 of the 22 where it was neutral. On 6 shifts between two forms of a guest, mostly in heavily doped or implanted samples, r²SCAN's mean miss was 2.55 eV (89%), with every sign right. Most of that miss is from two shifts in SiO₂ between forms of opposite charge, which it made about 2.5 times too large.", "known_error": "In our tests in r²SCAN, a cell about twice as large moved 35 shifts at 16 charged defects by a mean 0.02 eV (1.5% of their mean size) and at most 0.08, and 12 shifts at 6 neutral ones by a mean 0.04 eV (6%) and at most 0.15, at a deep defect in silicon. A cutoff of 600 eV with harder PAW files for the light elements moved 20 shifts by a mean 0.01 eV (0.7%). Like atoms' core levels in the perfect cells differ by up to 0.04 eV, and mostly by under 0.01, so a shift of under 0.1 eV means little. Searching 61 defects again, with three times the random moves, found a lower state at 7 of their 183 stable charges (4%).", "notes": ["In our tests on a few gas molecules, the frozen core of this PAW file for Si made Si 2p shifts about 10% larger than all-electron ΔSCF's in PySCF with bonds to F or Cl, and about 20% with bonds to O."], "lines": [{"line": "Sc 2p", "atom": "Sc1", "which": "the defect's own Sc", "neighbours_in_r²SCAN": "4 N at 2.03 to 2.09 Å", "Bader_charge_in_r²SCAN_e": 1.86, "against": "the line of Sc_Al(0) in the same crystal", "shift_eV": {"r²SCAN": 0.64, "HSE06": 0.65, "PBEsol": 0.62}, "agreement_between_methods": "The three methods agree on the sign. They span 0.03 eV, or 5% of their mean size.", "parts_in_r²SCAN_eV": {"initial_state": 0.66, "screening": -0.02}, "alignment_and_images_included_in_r²SCAN_eV": 0.41, "reference_sites_in_r²SCAN": [{"neighbours": "4 N at 2.04 to 2.08 Å", "Bader_charge_e": 1.85}]}, {"line": "Si 2p", "atom": "Si2", "which": "the defect's own Si", "neighbours_in_r²SCAN": "4 N at 1.75 to 1.78 Å", "Bader_charge_in_r²SCAN_e": 3.02, "against": "the line of Si_Al(+1) in the same crystal", "shift_eV": {"r²SCAN": -0.13, "HSE06": -0.12, "PBEsol": -0.12}, "agreement_between_methods": "The three methods agree on the sign. They span 0.01 eV, or 8% of their mean size.", "parts_in_r²SCAN_eV": {"initial_state": -0.12, "screening": -0.01}, "alignment_and_images_included_in_r²SCAN_eV": 0.0, "reference_sites_in_r²SCAN": [{"neighbours": "4 N at 1.78 Å", "Bader_charge_e": 3.02}]}, {"line": "N 1s", "atom": "N3", "which": "the N whose bonds the defect changes most, or one of several such, which is on or near a site of its own, 1.7 Å from the nearest part of the defect", "neighbours_in_r²SCAN": "1 Si at 1.75 Å, 2 Al at 1.91 to 1.93 Å and 1 Sc at 2.09 Å", "Bader_charge_in_r²SCAN_e": -2.27, "against": "the line of N in the perfect crystal", "shift_eV": {"r²SCAN": 0.83, "HSE06": 0.85, "PBEsol": 0.81}, "agreement_between_methods": "The three methods agree on the sign. They span 0.04 eV, or 5% of their mean size.", "parts_in_r²SCAN_eV": {"initial_state": 0.91, "screening": -0.08}, "alignment_and_images_included_in_r²SCAN_eV": 0.43, "reference_sites_in_r²SCAN": [{"neighbours": "4 Al at 1.89 to 1.90 Å", "Bader_charge_e": -2.4}]}], "structure_in_r²SCAN": {"shape": "One Sc lies on a 4-fold site of Al, with 4 N at 2.03 to 2.09 Å. One Si lies on a 4-fold site of Al, with 4 N at 1.75 to 1.78 Å. Those two atoms are 3.16 Å apart.", "largest_force_eV_per_Å": 0.01, "triplet_above_the_closed_shell_at_this_structure_and_k_point_eV": 5.37, "nearest_and_most_shifted_atoms": {"columns": "atom, x, y and z (Å from the defect's middle), Bader charge (e), and initial-state shift (eV; Al 2p, N 1s, Sc 2p and Si 2p) from its own site in the perfect crystal, or for one of the defect's own atoms from its reference", "rows": ["Sc1 1.579 0.007 -0.040 +1.86 +0.66", "Si2 -1.579 -0.007 0.040 +3.02 -0.12", "N3 -0.223 -0.919 -0.573 -2.27 +0.91", "N4 -3.036 -0.834 -0.520 -2.38 +1.14", "N5 -1.536 1.686 -0.521 -2.38 +1.30", "N6 -1.542 0.005 1.825 -2.38 +1.22", "N7 1.579 1.961 -0.598 -2.24 +0.21", "N8 3.273 -0.970 -0.601 -2.25 +0.14", "N9 1.573 0.010 2.030 -2.25 +0.35", "N10 1.567 0.003 -2.962 -2.40 +0.76", "Al11 -3.106 -0.895 2.525 +2.40 +0.58", "Al12 1.578 1.849 -2.474 +2.40 +0.38", "Al13 3.171 -0.915 -2.476 +2.40 +0.32", "Al14 -3.088 -0.881 -2.473 +2.40 +0.58", "Al15 -4.647 0.029 0.052 +2.40 +0.44", "Al16 -0.033 -0.904 -2.492 +2.40 +0.59", "Al17 -1.535 1.816 2.520 +2.40 +0.61", "Al18 0.022 -0.901 2.540 +2.40 +0.61", "Al19 -3.106 2.693 0.044 +2.40 +0.62"]}, "references": {"Sc_Al(0)": "One Sc lies on a 4-fold site of Al, with 4 N at 2.04 to 2.08 Å.", "Si_Al(+1)": "One Si lies on a 4-fold site of Al, with 4 N at 1.78 Å."}, "primitive_cell_Å": ["3.1071 0.0000 0.0000", "-1.5536 2.6908 0.0000", "0.0000 0.0000 4.9789"], "supercell_matrix": [[-4, 0, 0], [1, -2, 2], [2, 5, 0]], "nearest_image_Å": 12.4}, "run_times": ["r²SCAN relaxation in VASP, with core levels and a triplet's single point, 3 runs (160 atoms): 323 to 833 s each on 16 vCPUs (AMD EPYC).", "r²SCAN relaxation of the perfect cell in VASP, with core levels (160 atoms): 205 s on 16 vCPUs (AMD EPYC).", "r²SCAN single point in VASP, and its Bader charges in critic2, 4 runs (160 atoms): 157 to 268 s each on 16 vCPUs (AMD EPYC, Intel Xeon).", "r²SCAN single points without a core hole and with each, in VASP, from a semilocal warm-up, 4 runs (160 atoms): 305 to 952 s each on 16 vCPUs (AMD EPYC, Intel Xeon).", "HSE06 single point without a core hole, in VASP, from a semilocal warm-up, 4 runs (160 atoms): 424 to 629 s each on 16 vCPUs (AMD EPYC, Intel Xeon).", "HSE06 single point with a core hole, in VASP, from a semilocal warm-up, 6 runs (160 atoms): 400 to 920 s each on 16 vCPUs (AMD EPYC, Intel Xeon).", "PBEsol single points without a core hole and with each, in VASP, from a semilocal warm-up, 4 runs (160 atoms): 100 to 528 s each on 16 vCPUs (AMD EPYC, Intel Xeon).", "PBEsol single point without a core hole, in VASP, from a semilocal warm-up (160 atoms): 59 s on 16 vCPUs (Intel Xeon)."]}